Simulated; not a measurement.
{"formula": "Ca2Au2Al", "space_group": "C2/m", "property": "relaxed structure and formation energy", "method": {"name": "r²SCAN", "program": "our DFT code", "known_error": "On alloys and other crystals with few anions or none in our tests, it missed measured formation enthalpies by 0.05 eV per atom and volumes by 1.5% on average. Its competing phases and elements may have used any of our builds. Put on one zero, their energies agreed within 0.13 meV per atom in nine of ten, but about one magnetic run in fifty ended in another state."}, "notes": ["A learned potential took the relaxation's first steps, and DFT finished it. No distortion of lower symmetry was looked for, except any that an order of spins or orbitals brings, so the crystal may be unstable against one.", "The values with spin–orbit coupling rest on a further run, with no atom moved. All the others leave it out. In our tests on six compounds, our DFT code and VASP differed by 0.01 eV per atom on average in the coupling's effect on the formation energy.", "The hull is built from a list of measured and predicted phases of these elements, in the same method. Most of those were relaxed by a learned potential and then loosely by DFT, which in a few left the potential's cell as it was.", "In our tests the cohesive energies of 22 transition metals missed by 0.4 eV per atom on average, and a compound carries its elements' errors in proportion.", "The states at the Fermi level are averaged over about 0.1 eV.", "A label such as Ca1 counts that element's sites, in the structure's order.", "The formation energy is relative to fcc Ca, fcc Au and fcc Al.", "Our list of phases has no other structure of this formula, so none was compared."], "values": {"formation_energy_eV_per_atom": -0.75, "energy_above_hull_meV_per_atom": 43, "cohesive_energy_eV_per_atom": 3.67, "band_gap_eV": 0.0, "states_at_fermi_level_per_eV_per_atom": 0.63, "unenhanced_sommerfeld_coefficient_mJ_per_K2_per_mol_of_atoms": 1.49, "density_g_per_cm3": 7.11, "volume_Å3_per_atom": 23.4, "magnetic_order": "none", "formation_energy_with_spin_orbit_eV_per_atom": -0.773, "band_gap_with_spin_orbit_eV": 0.0, "states_at_fermi_level_with_spin_orbit_per_eV_per_atom": 0.58, "dimensions_of_bonding": 3, "is_polar": false, "nearest_neighbours_Å": {"Au–Al": 2.56, "Ca–Au": 3.08}, "neighbours": {"Ca1": "7 Au at 3.09 to 3.58 Å, 4 Al (2 at 3.21 and 2 at 3.30 Å) and 4 Ca (1 at 3.65, 2 at 3.81 and 1 at 3.92 Å)", "Ca2": "6 Au at 3.08 to 3.27 Å, 2 Al at 3.45 Å and 6 Ca (1 at 3.69, 2 at 3.81 and 3 at 3.92 Å)", "Au1": "3 Al (2 at 2.56 and 1 at 2.66 Å), 1 Au at 2.91 Å and 5 Ca (1 at 3.08, 2 at 3.20 and 2 at 3.22 Å)", "Au2": "1 Al at 2.64 Å, 1 Au at 2.86 Å and 7 Ca at 3.09 to 3.27 Å", "Al": "4 Au (2 at 2.56, 1 at 2.64 and 1 at 2.66 Å), 6 Ca (2 at 3.21, 2 at 3.30 and 2 at 3.45 Å) and 2 Al at 3.43 Å"}, "lowest_mixture_of_other_formulas": [{"formula": "CaAuAl", "space_group": "Pnma", "share_of_atoms": 0.6, "formation_energy_eV_per_atom": -0.752, "structure_is_from": "the Materials Project"}, {"formula": "CaAu", "space_group": "P2_1/m", "share_of_atoms": 0.4, "formation_energy_eV_per_atom": -0.853, "structure_is_by_analogy": true}], "energy_above_that_mixture_meV_per_atom": 43}, "structure": {"cell": {"a": 11.176, "b": 4.411, "c": 10.835, "beta": 118.81}, "sites": [["Ca", "4i", 0.0045, 0, 0.1707], ["Ca", "4i", 0.1876, 0, 0.6075], ["Au", "4i", 0.3515, 0, 0.9315], ["Au", "4i", 0.4886, 0, 0.6261], ["Al", "4i", 0.2808, 0, 0.133]], "relaxed_in": "r²SCAN", "before_relaxation": {"source": "a calculated one from the Alexandria database", "space_group": "C2/m", "cell": {"a": 11.412, "b": 4.348, "c": 10.98, "beta": 118.56}, "sites": [["Ca", "4i", 0.0066, 0, 0.1706], ["Ca", "4i", 0.186, 0, 0.6063], ["Au", "4i", 0.3517, 0, 0.9311], ["Au", "4i", 0.4866, 0, 0.6261], ["Al", "4i", 0.2846, 0, 0.1355]]}}, "notes_on_the_results": {"notes": ["The relaxed crystal is itself among the listed phases, one from Alexandria.", "No lower state came from starting with parallel or opposed spins."]}, "run_times": {"relaxation_and_ground_state": ["The learned potential PET-MAD, first guess at the structure, which DFT may not use (10 atoms): 12 s on 4 vCPUs (AMD EPYC).", "Our DFT code, r²SCAN single point, 4 runs (10 atoms): from 15 s (192 k-points, light settings) to 28 s (50 k-points, spin-polarised) on 4 vCPUs (Intel Xeon), summing to 82 s.", "Our DFT code, r²SCAN single point, 9 runs: from 9 s (10 atoms, 192 k-points, spin-polarised, light settings) to 56 s (20 atoms, 96 k-points, spin-polarised, light settings) on 16 vCPUs, summing to 2.6 min.", "Our DFT code, r²SCAN relaxation (10 atoms, 160 k-points, 5 steps): 14 s on 16 vCPUs (Intel Xeon).", "Our DFT code, r²SCAN single point with band energies (10 atoms, 240 k-points, bands at 278 k-points): 15 s on 16 vCPUs (Intel Xeon).", "Our DFT code, r²SCAN single point with density of states (10 atoms, 100 k-points, 800-point k-mesh for the density of states): 12 s on 16 vCPUs (AMD EPYC).", "Our DFT code, r²SCAN+SOC single point with density of states (10 atoms, 100 k-points, 800-point k-mesh for the density of states): 34 s on 16 vCPUs (AMD EPYC).", "Together these used 68 vCPU-minutes."]}}